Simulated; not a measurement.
{"formula": "YNi2Ir3", "space_group": "P6/mmm", "property": "electric field gradients and quadrupole couplings", "method": {"name": "r²SCAN", "program": "our DFT code", "known_error": "These runs use's own PAW data, which differ from the ground state's."}, "notes": ["The gradients are for atoms at rest. Vzz is the tensor's principal value of largest size. A coupling is the size of eQVzz/h, for the isotope's tabulated quadrupole moment Q (Stone, IAEA, INDC(NDS)-0833, 2021).", "Spin–orbit coupling is left out, which can move the gradients at and beside Ir. In our tests it moved some heavy elements' by next to nothing, and Bi's in Bi₂Se₃ by over half."], "caution": "Some of these results are doubtful; see the notes after them.", "values": {"sites": {"Y": {"Vzz_1e21_V_per_m2": 3.67, "asymmetry": 0.0}, "Ni": {"Vzz_1e21_V_per_m2": -0.46, "asymmetry": 0.0, "isotope": "61Ni", "quadrupole_coupling_size_MHz": 1.8, "highest_NQR_line_MHz": 0.9}, "Ir": {"Vzz_1e21_V_per_m2": -18.6, "asymmetry": 0.13, "Vzz_axis": "at right angles to c", "isotope": "191Ir", "quadrupole_coupling_size_MHz": 368, "highest_NQR_line_MHz": 184}}}, "structure": {"cell": {"a": 5.186, "c": 4.018}, "sites": [["Y", "1a", 0, 0, 0], ["Ni", "2c", "1/3", "2/3", 0], ["Ir", "3g", 0.5, 0, 0.5]], "relaxed_in": "r²SCAN", "starting_structure": "a calculated one, made by putting other elements into a structure from the Materials Project or the Crystallography Open Database and relaxing it with the learned potential PET-OMat"}, "ground_state": {"method": "r²SCAN", "program": "our DFT code", "energy_above_hull_meV_per_atom": 11, "magnetic_order": "none"}, "notes_on_the_results": {"notes": ["Among the atoms of Ir, Vzz lies along 3 different directions.", "By Löwdin's projections in our DFT code, Ir's d orbitals hold 7.99 electrons, and dxy + dx²−y² − (dxz + dyz)/2 − dz² is +0.26, with z along the axis of Vzz. These counts move charge from anions to cations, so they compare only between sites with like neighbours, and to about 0.03 electron. A positive imbalance makes Vzz more positive, but uneven p orbitals, which aren't counted, often outweigh it.", "The gradient at Ir is less sure than the known error says.", "The gradient at Ni is less sure than the known error says. In our repeats of gradients over 0.3 × 10²¹ V/m² that passed our other checks, our DFT code's and VASP's sizes differed by over a quarter at 17 of 48 sites of Ni, against 4% of the sites of most other elements.", "At Y and Ni, a coarser mesh of k-points may change the gradient by up to a quarter, or by 0.04 × 10²¹ V/m² where it is small."]}, "run_times": {"this_property": ["Our DFT code, r²SCAN single point with electric field gradients (6 atoms, 5,120 k-points): 73 s on 4 vCPUs (Intel Xeon).", "Our DFT code, r²SCAN single point with electric field gradients on a coarser k-mesh as a check (6 atoms, 2,304 k-points): 13 s on 4 vCPUs (Intel Xeon).", "Our DFT code, r²SCAN single point (6 atoms, 1,200 k-points): 14 s on 4 vCPUs (AMD EPYC).", "Together these used 6.7 vCPU-minutes."]}}